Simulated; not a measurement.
{"formula": "Ba2YCu2InO7", "space_group": "P4/mmm", "property": "relaxed structure and formation energy", "method": {"name": "r²SCAN+U (U = 3 eV on Cu)", "program": "dft", "known_error": "On oxides, oxysalts and halides of mono- and divalent Cu in our tests, each left out of the fit of its elements' energies, it missed measured formation enthalpies by 0.02 eV per atom on average. Its competing phases and elements may have used one too. Put on one zero, their energies agreed within 0.13 meV per atom in nine of ten, but about one magnetic run in fifty ended in another state."}, "notes": ["A learned potential took the relaxation's first steps, and DFT finished it. No distortion of lower symmetry was looked for, except any that an order of spins or orbitals brings, so the crystal may be unstable against one.", "The hull is built from a list of measured and predicted phases of these elements, in the same method. Most of those were relaxed by a learned potential and then loosely by DFT, which in a few left the potential's cell as it was.", "The energies of the metals with a U, and of O₂, F₂ and Cl₂, each have a shift that is fitted to measured formation enthalpies.", "A label such as O1 counts that element's sites, in the structure's order.", "Our list of phases has no other structure of this formula, so none was compared.", "Its gap is called direct or indirect in the zone of the magnetic cell, which is twice as large as the crystal's primitive cell and folds its bands.", "In our tests on ten oxides and oxychlorides of divalent Cu, the gap in r²SCAN with a U missed measured ones by 0.4 eV on average, and was from 1.0 too narrow to 0.4 too wide.", "r²SCAN+U can choose the wrong magnetic order, or give one to a crystal that really has none."], "caution": "Some of these results are doubtful; see the notes after them.", "structure": {"cell": {"a": 3.823, "c": 12.619}, "sites": [["Ba", "2g", 0, 0, 0.2927], ["Y", "1a", 0, 0, 0], ["Cu", "2h", 0.5, 0.5, 0.1279], ["In", "1d", 0.5, 0.5, 0.5], ["O", "1b", 0, 0, 0.5], ["O", "2h", 0.5, 0.5, 0.3409], ["O", "4i", 0, 0.5, 0.1133]], "relaxed_in": "r²SCAN+U (U = 3 eV on Cu)", "before_relaxation": {"source": "a calculated one from the Open Quantum Materials Database", "space_group": "P4/mmm", "cell": {"a": 3.815, "c": 12.643}, "sites": [["Ba", "2g", 0, 0, 0.2925], ["Y", "1a", 0, 0, 0], ["Cu", "2h", 0.5, 0.5, 0.1284], ["In", "1d", 0.5, 0.5, 0.5], ["O", "1b", 0, 0, 0.5], ["O", "2h", 0.5, 0.5, 0.3397], ["O", "4i", 0, 0.5, 0.1139]]}}, "values": {"formation_energy_eV_per_atom": -2.262, "energy_above_hull_meV_per_atom": 58, "band_gap_eV": 1.11, "gap_is_direct": false, "least_direct_gap_eV": 1.64, "density_g_per_cm3": 6.46, "volume_Å3_per_atom": 14.19, "magnetic_order": "antiferromagnetic", "kind_of_order_is_decided_in_this_method": true, "net_moment_μB_per_formula_unit": 0.0, "dimensions_of_bonding": 3, "is_polar": false, "nearest_neighbours_Å": {"Cu–O": 1.92, "In–O": 2.01, "Y–O": 2.39, "Ba–O": 2.62}, "neighbours": {"Ba": "9 O (1 at 2.62, 4 at 2.77 and 4 at 2.96 Å)", "Y": "8 O at 2.39 Å [YO₈ cube]", "Cu": "5 O (4 at 1.92 and 1 at 2.69 Å) [CuO₄ square]", "In": "6 O (2 at 2.01 and 4 at 2.70 Å, the nearest two 180° apart)", "O1": "2 Ba at 2.62 Å and 4 In at 2.70 Å", "O2": "1 In at 2.01 Å, 1 Cu at 2.69 Å and 4 Ba at 2.77 Å", "O3": "2 Cu at 1.92 Å (169° apart), 2 Y at 2.39 Å and 2 Ba at 2.96 Å"}, "shortest_distances_of_other_pairs_Å": {"Y–Cu": 3.15, "Cu–Cu": 3.23, "Ba–Cu": 3.41, "Ba–Y": 3.69, "Ba–In": 3.76, "Ba–Ba": 3.82, "Y–Y": 3.82, "In–In": 3.82}, "lowest_mixture_of_other_formulas": [{"formula": "BaY2CuO5", "space_group": "Pnma", "share_of_atoms": 0.346, "formation_energy_eV_per_atom": -3.066, "structure_is_from": "the Materials Project"}, {"formula": "BaCuO2", "space_group": "Cmcm", "share_of_atoms": 0.308, "formation_energy_eV_per_atom": -1.914, "structure_is_from": "the Materials Project"}, {"formula": "BaIn2O4", "space_group": "P2_1/m", "share_of_atoms": 0.269, "formation_energy_eV_per_atom": -2.255, "structure_is_from": "OQMD"}, {"formula": "CuO", "space_group": "C2/c", "share_of_atoms": 0.077, "formation_energy_eV_per_atom": -0.813, "structure_is_from": "the Materials Project"}], "energy_above_that_mixture_meV_per_atom": 58}, "notes_on_the_results": {"notes": ["Through its 9 O, Ba shares faces with 4 Ba, 1 Y and 4 Cu, edges with 4 In, and corners with 5 Ba and 4 Y. Through its 8 O, Y shares faces with 2 Ba, edges with 4 Y and 8 Cu, and corners with 8 Ba. Through its 5 O, Cu shares faces with 4 Ba, edges with 4 Y, and corners with 4 Cu (Cu–O–Cu 169°) and 1 In. Through its 6 O, In shares edges with 8 Ba and 4 In, and corners with 2 Cu and 4 In (In–O–In 180°).", "The formation energy is relative to bcc Ba, hcp Y (ferromagnetic in r²SCAN, unlike the real metal; the moments lower that metal by about 40 meV per Y atom), Cu's fitted energy, tetragonal In and O₂'s fitted energy.", "Occupations of the d shells' natural orbitals, out of 1 for each spin, with U = 3 eV on Cu: Cu, majority 1.00 × 3, 0.98, 0.97 and minority 1.00 × 3, 0.97, 0.44.", "The electrons with a U may settle in several states, and this is the lowest that a search found in this cell."]}, "run_times": {"relaxation_and_ground_state": ["The learned potential PET-MAD, first guess at the structure, which DFT may not use (13 atoms): 12 s on 4 vCPUs (AMD EPYC).", "r²SCAN+U single point, 8 runs: from 15 s (13 atoms, 50 k-points, spin-polarised) to 70 s (13 atoms, 144 k-points, spin-polarised, light settings) on 4 vCPUs (AMD EPYC), summing to 3.7 min.", "r²SCAN+U single point, 12 runs (spin-polarised): from 13 s to 39 s (both of those: 26 atoms, 72 k-points, light settings) on 16 vCPUs (AMD EPYC), summing to 4.1 min.", "r²SCAN+U search for the lowest filling of the orbitals, 2 runs (spin-polarised, light settings): 13 s (26 atoms, 8 k-points) and 67 s (13 atoms, 16 k-points) on 4 vCPUs (AMD EPYC).", "r²SCAN+U relaxation, 2 runs (spin-polarised): 21 s (13 atoms, 196 k-points, 7 steps) and 28 s (26 atoms, 32 k-points, 5 steps) on 16 vCPUs (AMD EPYC).", "r²SCAN+U single point with band energies, 6 runs (26 atoms, 100 k-points, spin-polarised): from 18 s (bands at 7 k-points) to 29 s (bands at 28 k-points) on 16 vCPUs (AMD EPYC), summing to 2.1 min.", "Together these used 2.2 vCPU-hours."]}}